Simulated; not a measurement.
{"formula": "RaZnH4", "space_group": "Pnma", "property": "electric field gradients and quadrupole couplings", "method": {"name": "r²SCAN", "program": "dft", "known_error": "In our tests on 74 crystals, 83 quadrupole couplings of various elements lay typically 10% from the measured ones, and within 25% four times in five, though small ones can be far off."}, "notes": ["The gradients are for atoms at rest. Vzz is the tensor's principal value of largest size. A coupling is the size of eQVzz/h, for the isotope's tabulated quadrupole moment Q (Stone, IAEA, INDC(NDS)-0833, 2021). A site's number counts its element's sites in the structure's order.", "We haven't compared a gradient at Ra with measurement, so the known error doesn't cover it.", "Our tests had no ²H.", "The values leave out spin–orbit coupling.", "The remaining notes are on the crystal's structure and ground state.", "Nearly all the compounds of Ra from which the hull is built are copies of like elements' compounds, so a missing competing phase is likelier than usual.", "The gap in r²SCAN is typically 20 to 30% too narrow, by our tests."], "structure": {"cell": {"a": 9.272, "b": 5.327, "c": 7.339}, "sites": [["Ra", "4c", 0.1872, 0.25, 0.1553], ["Zn", "4c", 0.0528, 0.25, 0.695], ["H", "4c", 0.1767, 0.25, 0.5375], ["H", "4c", 0.3828, 0.25, 0.8588], ["H", "8d", 0.0831, 0.0042, 0.8269]], "relaxed_in": "r²SCAN", "starting_structure": "a guess, made by putting other elements into another crystal's structure, with its cell estimated from like compounds, by learned potentials and a fit to DFT's volumes"}, "values": {"sites": {"Ra": {"Vzz_1e21_V_per_m2": -7.87, "asymmetry": 0.32}, "Zn": {"Vzz_1e21_V_per_m2": -2.62, "asymmetry": 0.04, "Vzz_axis": "at 25° to the line to its nearest atom, an H", "isotope": "67Zn", "quadrupole_coupling_size_MHz": 7.72, "highest_NQR_line_MHz": 2.32}, "H1": {"Vzz_1e21_V_per_m2": 0.77, "asymmetry": 0.02, "isotope": "2H", "quadrupole_coupling_size_MHz": 0.053, "highest_NQR_line_MHz": 0.04}, "H2": {"Vzz_1e21_V_per_m2": 0.8, "asymmetry": 0.02, "isotope": "2H", "quadrupole_coupling_size_MHz": 0.055, "highest_NQR_line_MHz": 0.042}, "H3": {"Vzz_1e21_V_per_m2": 0.59, "asymmetry": 0.06, "isotope": "2H", "quadrupole_coupling_size_MHz": 0.041, "highest_NQR_line_MHz": 0.031}}}, "ground_state": {"method": "r²SCAN", "program": "dft", "energy_above_hull_meV_per_atom": 0, "magnetic_order": "none"}, "notes_on_the_results": {"notes": ["Among the atoms of Zn, Vzz lies along 2 different directions."]}, "run_times": {"this_property": ["r²SCAN single point with electric field gradients (24 atoms, 120 k-points): 8 s on 16 vCPUs (Intel Xeon)."]}}